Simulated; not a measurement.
{"formula": "Bi2MnInO6", "space_group": "P1", "property": "dielectric response", "method": {"name": "r²SCAN+U (U = 1.7 eV on Mn) finite displacements for the vibrations and the Born charges, by forces and Berry phases, and HSE06 perturbation theory for the electronic permittivity, at 0 K, in its magnetic order", "program": "dft", "known_error": "In our tests of this method on magnetic insulators in which HSE06 gave a value, most of them with a U, the electronic permittivity was typically 5% from the measured one (12 crystals, whose mean errors reached 10%), and the static one typically 7% (15, many measured at room temperature, whose mean errors reached 21%)."}, "notes": ["Perturbation theory here doesn't take r²SCAN with spin, so the electronic permittivity is HSE06's, on the same structure.", "r²SCAN can greatly overstate the polar distortion of a salt of Pb or Bi, and the frequencies and the static permittivity may then be well off.", "The indices and the reflectance, at normal incidence, hold well below the gap and above the vibrations, and the polarisability is by Clausius and Mossotti's relation. A single permittivity is a mean over directions, and the single index and the reflectance follow from the mean electronic permittivity. The principal indices are listed lowest first, and the birefringence is their spread.", "Tensors have x along a and y in the plane of a and b, and a Born tensor is that of the atom at its site's listed position, with a row for each direction of the field. An element's sites are numbered in the structure's order.", "The listed frequencies are harmonic, at Γ and transverse, with each degenerate set given once. Stability away from Γ wasn't calculated.", "The static permittivity is for a cell that keeps its shape, so it leaves out any part from a piezoelectric strain.", "The values leave out spin–orbit coupling.", "The remaining notes are on the crystal's structure and ground state.", "In our tests on oxides, the gap in r²SCAN with a U missed measured ones by 0.5 eV on average, and was about as often too wide as too narrow.", "r²SCAN+U can choose the wrong magnetic order, or give one to a crystal that really has none."], "caution": "Some of these results are doubtful; see the notes after them.", "structure": {"cell": {"a": 5.511, "b": 5.68, "c": 5.847, "alpha": 118.57, "beta": 117.42, "gamma": 90.43}, "sites": [["Bi", "1a", 0, 0, 0], ["Bi", "1a", 0.4708, 0.4914, 0.9851], ["Mn", "1a", 0.708, 0.1394, 0.4136], ["In", "1a", 0.2056, 0.6583, 0.4309], ["O", "1a", 0.0424, 0.361, 0.9228], ["O", "1a", 0.3578, 0.8287, 0.894], ["O", "1a", 0.406, 0.3108, 0.4162], ["O", "1a", 0.5376, 0.8396, 0.4228], ["O", "1a", 0.8498, 0.3439, 0.2939], ["O", "1a", 0.9286, 0.8873, 0.3075]], "relaxed_in": "r²SCAN+U (U = 1.7 eV on Mn)", "starting_structure": "a calculated one from the Alexandria database"}, "values": {"static_permittivity": 36.3, "electronic_permittivity": 5.43, "ionic_permittivity": 30.9, "refractive_index": 2.33, "principal_refractive_indices": [2.219, 2.366, 2.403], "birefringence": 0.184, "reflectance_below_the_gap": 0.16, "electronic_polarisability_Å3_per_formula_unit": 19.4, "static_permittivity_tensor": [[60.3, 9.2, -2.6], [9.2, 30.9, -1.9], [-2.6, -1.9, 17.8]], "electronic_permittivity_tensor": [[5.73, 0.05, -0.1], [0.05, 5.6, -0.15], [-0.1, -0.15, 4.96]], "born_charges_e": [{"site": "Bi1", "mean": 4.38, "tensor": [[4.95, 0.44, -0.69], [-0.18, 4.26, -0.42], [-0.27, -0.2, 3.94]]}, {"site": "Bi2", "mean": 4.32, "tensor": [[4.3, -0.16, 0.54], [0.23, 4.71, 0.02], [0.03, -0.23, 3.96]]}, {"site": "Mn", "mean": 3.24, "tensor": [[3.75, 0.07, -0.07], [0.03, 3.45, -0.06], [-0.07, -0.08, 2.53]]}, {"site": "In", "mean": 3.65, "tensor": [[3.73, -0.19, -0.13], [0.18, 3.81, -0.16], [-0.23, -0.08, 3.42]]}, {"site": "O1", "mean": -2.62, "tensor": [[-2.88, -0.84, -0.12], [-1.03, -2.81, 0.01], [-0.22, 0.22, -2.17]]}, {"site": "O2", "mean": -2.69, "tensor": [[-2.68, 0.77, 0.15], [0.81, -2.95, 0.12], [0.4, 0.43, -2.45]]}, {"site": "O3", "mean": -2.53, "tensor": [[-2.98, 0.62, -0.24], [0.77, -1.87, -0.06], [-0.12, -0.28, -2.74]]}, {"site": "O4", "mean": -2.52, "tensor": [[-2.13, -0.6, 0.06], [-0.75, -2.52, -0.12], [0.3, -0.16, -2.91]]}, {"site": "O5", "mean": -2.63, "tensor": [[-2.95, -0.11, 0.44], [-0.02, -3.19, 0.41], [0.06, 0.18, -1.76]]}, {"site": "O6", "mean": -2.61, "tensor": [[-3.11, 0, 0.07], [-0.03, -2.88, 0.25], [0.12, 0.19, -1.82]]}], "infrared_active_frequencies_cm-1": [61, 90, 101, 121, 139, 162, 199, 202, 211, 230, 265, 273, 287, 299, 306, 332, 338, 357, 368, 393, 396, 449, 480, 511, 556, 564, 653], "permittivity_that_each_adds": [12.9, 1.66, 0.82, 1.49, 1.58, 0.9, 0.61, 1.7, 1.37, 1.94, 0.06, 0.95, 0.07, 0.2, 1.59, 0.15, 0.9, 0.46, 0.15, 0.46, 0.17, 0.11, 0.04, 0.05, 0.31, 0.24, 0.01], "other_optical_frequencies_cm-1": [], "highest_polar_longitudinal_frequency_cm-1": 662}, "ground_state": {"method": "r²SCAN+U", "program": "dft", "energy_above_hull_meV_per_atom": 49, "magnetic_order": "ferromagnetic"}, "notes_on_the_results": {"notes": ["Of the 30.9 that the ions add to the mean permittivity, 12.9 comes from the vibration at 61 cm⁻¹ (kinetic energy 72% Bi and 19% O). The polar vibrations' mean frequency, weighted by what each adds and taken over inverse squares, is 86 cm⁻¹.", "The lowest optical vibration's kinetic energy is 72% Bi and 19% O, and the highest one's 100% O.", "Where the gap without exact exchange is narrow or closed, as it is here, HSE06's electronic permittivity can be far off.", "For comparison, the crystal was relaxed again and calculated wholly in PBEsol, with a U of 3.9 eV on Mn. Its volume there is 1.3% smaller. Its gap on the k-mesh is then 0.96 eV. That gives a mean electronic permittivity of 6.99 and a static one of 32.0, with the lowest vibration at 78 cm⁻¹. That relaxation, and any run in PBEsol with phonons or Berry phases, count in this record's times, but not in its values.", "The remaining notes are on the crystal's structure and ground state.", "The gap depends on the magnetic order: on the k-points of the final runs in r²SCAN+U, an order with opposed spins at +2.1 meV per Mn has a gap about 0.3 eV wider than the given order's."]}, "run_times": {"this_property": ["r²SCAN+U finite-difference Γ-point phonons with their ground state (10 atoms, 210 k-points, spin-polarised): 17 min on 16 vCPUs (Intel Xeon).", "r²SCAN+U single point with Berry-phase polarisation, 61 runs (10 atoms, 7×7×7 k-mesh, spin-polarised): 16 to 54 s each on 16 vCPUs, summing to 26 min.", "HSE06 single point (10 atoms, 4×4×4 k-mesh, spin-polarised): 1.8 min on 16 vCPUs (AMD EPYC).", "HSE06 DFPT permittivity and Born charges with their ground state (10 atoms, 4×4×4 k-mesh, further k-points of its own for the field's response, spin-polarised): 5.7 min on 32 vCPUs (Intel Xeon).", "PBEsol+U single point, 4 runs (10 atoms, spin-polarised): from 14 s (48 k-points, light settings) to 28 s (4×4×4 k-mesh) on 4 vCPUs (Intel Xeon), summing to 77 s.", "PBEsol+U single point, 2 runs (10 atoms, spin-polarised): 11 s (7×7×7 k-mesh) and 29 s (384 k-points) on 16 vCPUs.", "PBEsol+U search for the lowest filling of the orbitals, 2 runs (10 atoms, 3×3×3 k-mesh, spin-polarised, light settings): 12 to 13 s each on 4 vCPUs (Intel Xeon).", "PBEsol+U relaxation, 2 runs (10 atoms, spin-polarised): 8 s (150 k-points, 2 steps) and 10 s (4×4×4 k-mesh, 7 steps) on 16 vCPUs (AMD EPYC).", "PBEsol+U single point with band energies, 3 runs (10 atoms, 7×7×7 k-mesh, spin-polarised): from 13 s (bands at 23 k-points) to 58 s (bands at 487 k-points) on 16 vCPUs, summing to 85 s.", "PBEsol+U DFPT Γ-point phonons, permittivity and Born charges with their ground state (10 atoms, 210 k-points, further k-points of its own for the field's response, spin-polarised): 2.2 min on 16 vCPUs (AMD EPYC).", "Together these used 17 vCPU-hours."]}}